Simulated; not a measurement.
{"material": "amorphous SiO₂/largely crystalline HfO₂ with an oxide layer of 50% La and 50% W, at 10.9×10¹⁴ cations/cm²", "family": "thinner and thicker dipole layers between amorphous silica and largely crystalline hafnia", "design": {"dopant": "W", "codopant": "La", "share": 50, "cations": 12}, "added_cations_1e14_per_cm2": {"La": 5.44, "W": 5.44}, "method": "Learned potentials made this structure. NEP89 quenched the two films, and PET-MAD relaxed them, and then, with every mass set to 25 u, melted the middle of the stack at 5000 K, held it at 3200 K for 4.5 ps, cooled it to 1400 K in 9 ps and then to 100 K, and relaxed it. r²SCAN at 500 eV (PAW, Γ point, dipole correction) then relaxed it for up to 12 steps, towards 0.12 eV/Å. Atoms tagged 0 stayed where the potentials put them, and those tagged 2 moved as one body. The undoped stacks' and crystalline oxides' values were calculated beforehand in the DFT code, with the same PAW files. A threshold shift is the vacuum step of a blank, which is the same stack with a layer of HfO₂, less this stack's. The blank's layer has as many cations as this one. What HSE06 adds to the blank is taken from a blank with eight. No cell was tested for whether bonds still join the silica to the hafnia.", "check_against_measurements": "At this dose the method failed its check. With La, Al and Y, mean shifts from the blank were 0.37 V off, where predicting no shift gives 0.29, though the three came out in the measured order. From the stack with no layer, which wasn't the check's zero, they were 0.20 V off. The measured values were interpolated or scaled from other doses, and the other elements and quantities are unchecked at this one. Measured with La alone, in other stacks: −55 mV for each 10¹⁴/cm² (Suarez-Segovia et al., IEEE Electron Device Letters), and −0.35 V from a cap of unknown dose (Sato et al., VLSI Symposium 2008). No measured shift was compared for W.", "limits": "There is no silicon channel, gate metal or fixed charge, and the layer was put at the interface by hand. The potentials have no explicit long-range electrostatics. PET-MAD's energies favour large dipoles more than r²SCAN's do, so it probably exaggerates differences between layers. The slab's free faces can set its gap. The melt's height is fixed by an assumed volume for each oxide, which the added thickness mostly repeats.", "note": "This is one small glass. Its step scatters from glass to glass by 0.6 to 1.2 V, depending on the layer, so only the mean of many is a prediction. A state's shares are as the DFT code divides it among the atoms, and another division would give other shares.", "zero_of_the_shifts": "The blank only adds HfO₂ to HfO₂, which should shift nothing, yet its vacuum step lies 0.41 ± 0.05 V from that of the stack with no layer, for an unknown cause. So the zero of these shifts is unsure by about that much, and those from the blank were mostly more negative than the measured ones.", "threshold_shift_of_all_cells_V": {"mean": -0.725, "standard_error": 0.071, "cells": 125, "mean_from_the_stack_with_no_layer": -0.318}, "r2SCAN": {"vacuum_step_hafnia_less_silica_eV": -1.791, "slab_gap_eV": 3.216, "highest_filled_state_shares": {"Si": 0.0, "O": 0.95, "Hf": 0.04, "La": 0.0, "W": 0.0}, "lowest_empty_state_shares": {"Si": 0.01, "O": 0.39, "Hf": 0.04, "La": 0.03, "W": 0.53}, "threshold_shift_V": -0.139, "largest_force_left_eV_per_angstrom": 0.114, "dopants": {"La": {"effective_coordination_number": 5.56, "oxygen_bond_angstrom": 2.426, "share_of_its_oxygens_on_Si": 0.26, "share_of_its_oxygens_on_Hf": 0.45}, "W": {"effective_coordination_number": 4.3, "oxygen_bond_angstrom": 1.816, "share_of_its_oxygens_on_Si": 0.19, "share_of_its_oxygens_on_Hf": 0.3}}, "Si_O_Si_bridges": 42, "oxygens_on_one_Si": 12, "O_O_bonds": 0}, "structure_from_the_learned_potentials": {"cell_angstrom": [10.5, 10.5, 32.0], "elements": "Si Si O O Si O O Si O Si Si Si O O O O Si Si O O O O Si O O O O O Si O Si O O O O O Si O Si O Si O O O O O O O O O Si O Si Si Si Si O Si O O O O O Si Si O O O O O O Si O Hf O Hf O O O O O O O O O Hf O Hf Hf O O O O O O Hf Hf O Hf Hf O O O O O O Hf Hf O Hf Hf Hf O O Hf O Hf O O Hf O Hf O O Hf Hf O Hf O O O O O O Hf O O O O Hf O Hf O O O O O O La W O La La W W O O W O O W O O O La O O La O O O La O O O O O O O O W O O", "tags": "011000010001101000101101010110100101011010111000000101110001111011010101222121111121211212211212111121122221112122212222222212112221112211221111111111111111111111111111111111111111111", "positions_angstrom": [[4.136, 7.156, 6.369], [8.038, 0.377, 11.684], [9.501, 0.438, 12.415], [8.192, 3.64, 8.687], [0.783, 10.255, 6.021], [3.46, 0.611, 9.053], [5.888, 6.121, 8.588], [3.576, 6.814, 11.473], [10.328, 5.417, 7.966], [1.398, 2.364, 6.514], [1.23, 7.497, 5.94], [3.58, 5.668, 14.218], [0.99, 8.958, 16.728], [1.045, 3.868, 6.09], [2.828, 2.808, 10.256], [9.166, 0.664, 8.886], [3.33, 0.616, 7.446], [4.938, 7.411, 8.984], [4.189, 4.26, 13.718], [4.761, 0.127, 6.906], [6.484, 5.267, 12.816], [6.101, 2.629, 13.338], [5.347, 4.935, 7.565], [3.066, 0.62, 11.851], [4.253, 4.158, 8.475], [1.516, 9.582, 19.8], [7.31, 9.97, 7.122], [1.002, 6.32, 10.038], [8.863, 8.102, 10.682], [4.71, 5.647, 6.25], [8.504, 3.133, 10.244], [0.608, 2.029, 7.895], [0.932, 1.259, 5.385], [1.12, 0.698, 10.169], [3.703, 7.352, 7.928], [4.392, 6.439, 15.453], [5.804, 9.42, 7.19], [5.115, 3.726, 11.145], [7.98, 5.573, 12.279], [8.168, 1.87, 6.74], [0.006, 1.508, 9.292], [9.794, 10.191, 6.617], [6.803, 0.044, 12.652], [7.746, 1.796, 10.834], [2.261, 7.786, 11.647], [0.265, 6.257, 5.497], [1.03, 7.616, 7.569], [5.348, 8.243, 6.122], [2.071, 10.156, 7.039], [5.714, 8.797, 8.694], [7.937, 3.423, 7.114], [10.083, 2.754, 10.208], [8.584, 0.428, 7.364], [2.702, 1.178, 10.383], [3.893, 4.02, 10.101], [0.878, 6.928, 11.517], [6.418, 3.913, 6.937], [10.377, 4.962, 6.404], [2.784, 7.264, 5.512], [4.651, 7.552, 10.558], [8.157, 9.526, 10.7], [8.369, 4.373, 11.267], [10.309, 3.604, 14.772], [0.256, 6.779, 8.734], [5.513, 3.959, 12.742], [4.925, 1.053, 16.126], [2.973, 2.084, 6.816], [9.427, 7.634, 9.22], [0.846, 8.879, 5.17], [10.478, 2.522, 17.468], [8.918, 4.305, 6.159], [4.229, 1.466, 17.516], [3.608, 0.308, 26.766], [10.228, 7.305, 25.303], [6.094, 2.056, 25.003], [9.338, 5.593, 22.496], [6.092, 5.555, 25.01], [0.96, 1.85, 20.308], [2.435, 0.834, 22.12], [4.868, 3.989, 23.139], [10.066, 3.685, 23.179], [8.959, 8.87, 21.095], [0.843, 9.054, 25.01], [9.264, 1.941, 21.398], [0.841, 5.556, 25.016], [7.807, 7.587, 19.903], [9.881, 7.486, 23.249], [2.315, 2.056, 26.395], [2.68, 0.755, 19.98], [8.857, 3.804, 26.771], [8.818, 2.061, 24.807], [3.816, 5.298, 21.031], [4.746, 0.357, 23.281], [3.57, 2.063, 24.811], [4.209, 5.634, 18.414], [10.228, 3.806, 25.3], [7.855, 2.2, 22.754], [7.726, 0.281, 23.11], [6.241, 0.208, 20.329], [4.09, 2.154, 22.534], [6.093, 9.055, 25.007], [7.736, 1.179, 19.292], [9.4, 7.796, 18.392], [3.569, 9.054, 24.814], [3.606, 3.805, 26.769], [8.815, 5.555, 24.814], [2.314, 5.554, 26.399], [4.44, 9.011, 22.581], [7.983, 6.948, 11.404], [8.041, 8.854, 22.863], [2.314, 9.054, 26.398], [9.661, 1.724, 19.351], [8.857, 0.308, 26.761], [8.855, 7.305, 26.773], [7.563, 9.054, 26.395], [7.57, 4.289, 22.368], [10.231, 0.306, 25.294], [6.416, 3.804, 26.82], [3.565, 5.555, 24.813], [7.565, 2.056, 26.391], [3.605, 7.305, 26.768], [4.981, 0.306, 25.296], [6.418, 0.307, 26.82], [1.165, 3.804, 26.826], [2.713, 5.342, 22.733], [7.563, 5.554, 26.398], [5.886, 4.045, 19.861], [0.686, 2.058, 22.382], [1.168, 0.306, 26.821], [1.165, 7.308, 26.83], [6.415, 7.306, 26.823], [6.294, 9.094, 21.734], [8.892, 3.67, 19.239], [0.024, 0.342, 23.196], [4.977, 3.805, 25.295], [8.817, 9.052, 24.812], [7.555, 5.842, 18.259], [2.892, 7.946, 21.877], [0.843, 2.057, 25.007], [4.978, 7.303, 25.297], [6.109, 1.826, 21.677], [6.011, 5.586, 22.09], [4.936, 7.084, 23.182], [6.038, 6.707, 20.404], [3.584, 9.192, 14.612], [4.0, 6.668, 13.006], [6.854, 9.149, 19.015], [6.172, 8.901, 15.643], [0.918, 10.09, 12.949], [3.727, 4.176, 19.308], [2.786, 0.912, 17.975], [0.814, 8.887, 22.086], [4.987, 0.759, 13.59], [7.226, 4.143, 18.665], [0.148, 6.011, 14.423], [4.113, 3.088, 17.84], [4.232, 9.962, 20.627], [0.424, 8.839, 18.33], [0.969, 1.029, 14.927], [2.303, 3.403, 22.732], [10.272, 2.115, 15.693], [10.273, 5.868, 16.165], [0.32, 7.732, 14.246], [2.05, 5.585, 14.703], [7.104, 0.254, 17.118], [8.701, 1.289, 15.622], [9.954, 10.449, 18.435], [3.761, 7.588, 19.604], [1.979, 4.308, 19.217], [10.275, 8.152, 11.587], [9.16, 6.067, 20.54], [10.442, 5.507, 18.548], [5.272, 0.89, 18.649], [3.282, 5.41, 10.712], [6.918, 3.182, 17.256], [4.005, 8.584, 17.413], [1.432, 7.272, 18.876], [7.538, 6.842, 22.591], [0.965, 5.815, 22.127], [3.736, 2.529, 20.487], [4.527, 8.268, 15.766], [8.937, 5.758, 13.602], [0.74, 5.709, 12.514]]}, "structure_after_r2SCAN": {"cell_angstrom": [10.5, 10.5, 32.0], "elements": "Si Si O O Si O O Si O Si Si Si O O O O Si Si O O O O Si O O O O O Si O Si O O O O O Si O Si O Si O O O O O O O O O Si O Si Si Si Si O Si O O O O O Si Si O O O O O O Si O Hf O Hf O O O O O O O O O Hf O Hf Hf O O O O O O Hf Hf O Hf Hf O O O O O O Hf Hf O Hf Hf Hf O O Hf O Hf O O Hf O Hf O O Hf Hf O Hf O O O O O O Hf O O O O Hf O Hf O O O O O O La W O La La W W O O W O O W O O O La O O La O O O La O O O O O O O O W O O", "tags": "011000010001101000101101010110100101011010111000000101110001111011010101222121111121211212211212111121122221112122212222222212112221112211221111111111111111111111111111111111111111111", "positions_angstrom": [[4.136, 7.156, 6.369], [8.16, 0.373, 11.678], [9.632, 0.43, 12.37], [8.192, 3.64, 8.687], [0.783, 10.255, 6.021], [3.46, 0.611, 9.053], [5.888, 6.121, 8.588], [3.575, 6.804, 11.453], [10.328, 5.417, 7.966], [1.398, 2.364, 6.514], [1.23, 7.497, 5.94], [3.589, 5.638, 14.165], [1.164, 9.102, 16.291], [1.045, 3.868, 6.09], [2.787, 2.817, 10.231], [9.166, 0.664, 8.886], [3.33, 0.616, 7.446], [4.938, 7.411, 8.984], [4.209, 4.236, 13.678], [4.761, 0.127, 6.906], [6.454, 5.272, 12.744], [6.152, 2.613, 13.253], [5.347, 4.935, 7.565], [3.066, 0.608, 11.787], [4.253, 4.158, 8.475], [1.716, 9.704, 19.387], [7.31, 9.97, 7.122], [1.072, 6.347, 9.993], [8.859, 8.094, 10.656], [4.71, 5.647, 6.25], [8.526, 3.139, 10.238], [0.608, 2.029, 7.895], [0.932, 1.259, 5.385], [1.11, 0.682, 10.133], [3.703, 7.352, 7.928], [4.359, 6.486, 15.376], [5.804, 9.42, 7.19], [5.1, 3.682, 11.111], [7.94, 5.599, 12.211], [8.168, 1.87, 6.74], [-0.001, 1.511, 9.284], [9.794, 10.191, 6.617], [6.979, -0.008, 12.69], [7.803, 1.792, 10.849], [2.251, 7.758, 11.674], [0.265, 6.257, 5.497], [1.03, 7.616, 7.569], [5.348, 8.243, 6.122], [2.071, 10.156, 7.039], [5.714, 8.797, 8.694], [7.937, 3.423, 7.114], [10.106, 2.772, 10.192], [8.584, 0.428, 7.364], [2.667, 1.191, 10.343], [3.878, 4.008, 10.085], [0.877, 6.892, 11.484], [6.418, 3.913, 6.937], [10.377, 4.962, 6.404], [2.784, 7.264, 5.512], [4.628, 7.581, 10.549], [8.219, 9.544, 10.662], [8.373, 4.396, 11.229], [10.401, 3.693, 14.393], [0.256, 6.779, 8.734], [5.525, 3.938, 12.7], [5.022, 1.137, 15.745], [2.973, 2.084, 6.816], [9.422, 7.61, 9.203], [0.846, 8.879, 5.17], [10.666, 2.701, 17.119], [8.918, 4.305, 6.159], [4.359, 1.613, 17.123], [3.819, 0.457, 26.323], [10.439, 7.455, 24.86], [6.305, 2.206, 24.56], [9.509, 5.733, 22.092], [6.303, 5.705, 24.567], [1.11, 1.972, 19.899], [2.604, 0.974, 21.71], [5.072, 4.121, 22.708], [10.266, 3.834, 22.746], [9.118, 9.019, 20.648], [1.054, 9.203, 24.567], [9.409, 2.073, 20.978], [1.051, 5.706, 24.573], [7.966, 7.734, 19.436], [10.107, 7.627, 22.805], [2.526, 2.206, 25.952], [2.833, 0.902, 19.566], [9.067, 3.954, 26.328], [9.028, 2.211, 24.364], [3.997, 5.441, 20.622], [4.936, 0.508, 22.847], [3.781, 2.212, 24.368], [4.413, 5.79, 18.017], [10.438, 3.955, 24.857], [8.014, 2.331, 22.336], [7.867, 0.424, 22.721], [6.404, 0.345, 19.888], [4.281, 2.303, 22.096], [6.304, 9.204, 24.564], [7.898, 1.268, 18.818], [9.595, 7.949, 17.983], [3.779, 9.203, 24.371], [3.817, 3.955, 26.326], [9.025, 5.704, 24.371], [2.525, 5.704, 25.956], [4.624, 9.168, 22.159], [7.913, 6.97, 11.335], [8.228, 9.004, 22.425], [2.525, 9.204, 25.955], [9.796, 1.862, 18.933], [9.068, 0.458, 26.318], [9.066, 7.455, 26.33], [7.774, 9.204, 25.952], [7.756, 4.432, 21.96], [10.442, 0.456, 24.851], [6.626, 3.954, 26.377], [3.776, 5.704, 24.37], [7.776, 2.206, 25.948], [3.816, 7.454, 26.325], [5.192, 0.456, 24.853], [6.628, 0.457, 26.378], [1.376, 3.954, 26.384], [2.861, 5.502, 22.284], [7.774, 5.704, 25.955], [6.052, 4.179, 19.436], [0.869, 2.211, 21.948], [1.379, 0.456, 26.378], [1.376, 7.457, 26.387], [6.626, 7.456, 26.38], [6.478, 9.244, 21.308], [9.015, 3.809, 18.846], [0.19, 0.495, 22.761], [5.188, 3.955, 24.852], [9.028, 9.201, 24.369], [7.702, 6.058, 17.856], [3.052, 8.061, 21.52], [1.054, 2.207, 24.564], [5.189, 7.453, 24.854], [6.295, 1.958, 21.228], [6.204, 5.741, 21.703], [5.131, 7.244, 22.755], [6.236, 6.847, 20.022], [3.455, 9.233, 14.312], [4.038, 6.653, 12.969], [6.977, 9.273, 18.559], [6.099, 8.974, 15.209], [1.034, 9.981, 12.938], [3.948, 4.316, 18.89], [2.908, 1.096, 17.58], [0.999, 9.066, 21.649], [5.029, 0.709, 13.323], [7.385, 4.345, 18.226], [0.142, 5.952, 14.294], [4.296, 3.238, 17.404], [4.394, 10.099, 20.226], [0.618, 8.977, 17.902], [1.169, 1.162, 14.688], [2.493, 3.554, 22.301], [10.429, 2.235, 15.375], [10.236, 5.774, 16.025], [0.354, 7.676, 14.132], [2.054, 5.551, 14.61], [7.179, 0.317, 16.65], [8.886, 1.354, 15.352], [10.19, 10.593, 18.046], [3.933, 7.724, 19.234], [2.197, 4.424, 18.818], [10.261, 8.09, 11.561], [9.263, 6.217, 20.154], [10.666, 5.627, 18.321], [5.411, 1.028, 18.237], [3.296, 5.404, 10.696], [7.074, 3.425, 16.801], [4.059, 8.807, 17.091], [1.645, 7.43, 18.45], [7.712, 6.997, 22.254], [1.12, 5.901, 21.604], [3.913, 2.652, 20.065], [4.47, 8.342, 15.449], [8.908, 5.807, 13.511], [0.733, 5.622, 12.409]]}, "run_times": ["melt and quench of 2 cells with the learned potential PET-MAD, 64 runs (183 atoms): 2,870 to 6,989 s each on 4 vCPUs (AMD EPYC, Intel Xeon).", "r²SCAN relaxation, 127 runs (183 atoms): 169 to 1,057 s each on 16 vCPUs (AMD EPYC, Intel Xeon).", "HSE06 single point, 3 runs (183 atoms): 567 to 1,254 s each on 16 vCPUs (AMD EPYC, Intel Xeon)."]}